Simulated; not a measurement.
{"formula": "BiInS2", "space_group": "P2_1/m", "property": "electric field gradients and quadrupole couplings", "method": {"name": "r²SCAN+rVV10", "program": "dft", "known_error": "In our tests on 74 crystals, 83 quadrupole couplings of various elements lay typically 10% from the measured ones, and within 25% four times in five, though small ones can be far off."}, "notes": ["The gradients are for atoms at rest. Vzz is the tensor's principal value of largest size. A coupling is the size of eQVzz/h, for the isotope's tabulated quadrupole moment Q (Stone, IAEA, INDC(NDS)-0833, 2021, and for Bi arXiv:2503.19488). A site's number counts its element's sites in the structure's order. The gradients are calculated with harder PAW data than usual, which can change the gradients at elements other than Bi by about a tenth.", "Spin–orbit coupling is left out, which can move the gradients at and beside Bi and In. In our tests it moved some heavy elements' by next to nothing, and Bi's in Bi₂Se₃ by over half.", "The remaining notes are on the crystal's structure and ground state.", "The ground state's two gaps alone don't show whether spin–orbit coupling has inverted the bands.", "Without spin–orbit coupling, the gap in r²SCAN+rVV10 of a compound of Pb, Bi or Po can be far wider than the real one, as it is in PbTe and Bi₂Te₃.", "With spin–orbit coupling a gap in r²SCAN+rVV10 is usually too narrow, unless the bands are inverted, so it needn't be nearer the real one than the gap without."], "caution": "The crystal's structure or ground state is in some doubt; see the notes after the results.", "structure": {"cell": {"a": 6.409, "b": 3.901, "c": 9.163, "beta": 105.32}, "sites": [["Bi", "2e", 0.0618, 0.25, 0.319], ["In", "2e", 0.4239, 0.25, 0.1584], ["S", "2e", 0.3115, 0.25, 0.8532], ["S", "2e", 0.7369, 0.25, 0.5106]], "relaxed_in": "r²SCAN+rVV10", "starting_structure": "a calculated one from the Alexandria database"}, "values": {"sites": {"Bi": {"Vzz_1e21_V_per_m2": -30.7, "asymmetry": 0.37, "Vzz_axis": "at 89° to its shortest bond (to S)", "isotope": "209Bi", "quadrupole_coupling_size_MHz": 313, "highest_NQR_line_MHz": 51.6}, "In": {"Vzz_1e21_V_per_m2": -16.6, "asymmetry": 0.4, "isotope": "115In", "quadrupole_coupling_size_MHz": 310, "highest_NQR_line_MHz": 51.0}, "S1": {"Vzz_1e21_V_per_m2": -2.97, "asymmetry": 0.02, "isotope": "33S", "quadrupole_coupling_size_MHz": 4.98, "highest_NQR_line_MHz": 2.49}, "S2": {"Vzz_1e21_V_per_m2": -9.89, "asymmetry": 0.38, "isotope": "33S", "quadrupole_coupling_size_MHz": 16.6, "highest_NQR_line_MHz": 8.5}}}, "ground_state": {"method": "r²SCAN+rVV10", "program": "dft", "energy_above_hull_meV_per_atom": 158, "magnetic_order": "none"}, "notes_on_the_results": {"notes": ["By Löwdin's projections, Bi's p orbital along the axis of Vzz holds 0.94 electrons, and the two across it 0.73 each on average. These counts move charge from anions to cations, so they compare only between sites with like neighbours, and to about 0.03 electron. In our tests such counts followed large changes of a gradient, but not always those of about 10%.", "The remaining notes are on the crystal's structure and ground state.", "Another structure of this formula, one from Alexandria in space group P2_1/m too but with its atoms arranged differently, lies 129 meV per atom below the crystal."]}, "run_times": {"this_property": ["r²SCAN+rVV10 single point with electric field gradients (8 atoms, 168 k-points, 800 eV cutoff): 45 s on 4 vCPUs (AMD EPYC).", "r²SCAN+rVV10 single point (8 atoms, 168 k-points): 23 s on 4 vCPUs (AMD EPYC).", "Together these used 4.5 vCPU-minutes."]}}